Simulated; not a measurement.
{"step": "CH2CCHCHCHCCH* → CHCCHCHCHCCH* + H*", "face": "Rh(100)", "about": "Part of a network of reactions for the thermal atomic layer deposition of Rh on itself. The slab was cut from the crystal at rev-vdW-DF2's lattice (a = 3.811 Å), and is 7.6 Å thick, with its lowest 60% of atoms held. In rev-vdW-DF2 its surface energy is 14% above that of the lowest face that was tried, (111). In rev-vdW-DF2's tests of this slab with Cl, CO and an adatom, a finer k-mesh than the energies' moved an energy of adsorption by up to 0.01 eV (0.6%), a wider cell (where the site was the same) by 0.007 eV (0.4%), and more held layers by 0.02 eV (1.1%), where the percentages are of those energies' mean size.", "method": "Plane-wave PAW DFT in our DFT code. rev-vdW-DF2 made the structures and vibrations, from starts that learned potentials proposed, and r²SCAN+rVV10, optB88-vdW and RPBE are single points on those structures. optB88-vdW is close kin to rev-vdW-DF2, so their agreement shows little, and RPBE has no dispersion, so it binds large fragments too weakly. A star marks what is adsorbed. Each fragment is alone in its cell on a clean face, where a film that grows is crowded and rough. Energies are electronic, with no zero-point energy unless they say so. The slab is Rh80, with its lowest 48 atoms held, in a cell of 1.16 nm² by 25 Å, with a dipole correction. Its k-mesh is 2×2 shifted for structures and 3×3 for energies, which are extrapolated from a Gaussian smearing of 0.2 eV. Each energy had a search for lower electronic states. rev-vdW-DF2's also tested for a magnet, and the other methods have spin only where it found one. Wavenumbers are with the slab held still, so by the reduced mass the stretch of a bond to one of its atoms is too low, by up to about half where that atom is much the lighter. Reactants and products are each at their lowest found, and apart, from runs that aren't among those timed here. Free molecules and solids were relaxed in rev-vdW-DF2 too, in cells and meshes of their own, and each method has one cutoff for them and the slab. Atoms count as bonded within 1.22 times the sum of their covalent radii plus 0.1 Å, and hollows of different stacking aren't told apart.", "search": "The learned potential PET-MAD began 18 scans and 40 guesses with the bonds half made, and refined the lowest, which it also tried at 24 other places. Another learned potential climbed from 32 copies of the lowest tops. DFT tried 1 of the lowest paths, and a lower one may exist. Moves between sites and conformers are taken to be faster than the step. One calculator jumped between all these structures, which is the likely cause of any warning on its trajectory's energy.", "known_errors": ["Against 15 barriers of small molecules on Ru, Rh, Ir and NiAl, derived from measurements (three are those of functionals that match molecular beams, one of them RPBE), the mean absolute error was 0.41 eV (46% of the mean size) in rev-vdW-DF2, 0.50 (55%) in r²SCAN+rVV10, 0.35 (39%) in optB88-vdW and 0.16 (18%) in RPBE. On average rev-vdW-DF2 put the 7 from the gas 0.56 eV (77%) too low, the 5 splittings on the surface 0.29 eV (31%) too low and the 3 recombinations 0.28 eV (22%) too high. In rev-vdW-DF2, 29 differences between them of over 0.2 eV (0.87 on average) were 58% off, and 86% had the right sign. So rev-vdW-DF2 missed our pass mark (0.2 eV and 25%, with differences under 50% off and 85% right in sign). RPBE met it. Trends between faces are barely tested. No measured case had a halogen, a precursor or a large ligand, or was on Mo or a silicide.", "A random 162 steps were searched again on PET-MAD alone, about three times as hard and from another seed. In rev-vdW-DF2 its top was over 0.1 eV lower (about 14% of a typical barrier) in 24, and that much higher in 11. Only 10 of the lower ones were converged saddles that lead to the products, and those were at most 0.5 eV lower.", "As a test of the program alone, VASP made r²SCAN+rVV10 single points on the same structures for 1099 steps of smaller fragments without spin. Its barriers differed from our DFT code's by a mean 0.004 eV (0.6% of their mean size), and by at most 0.03."], "outcome": "The top is a saddle that was converged on DFT's forces, with a negative curvature along its mode. DFT relaxations from its two sides gave the structures before and after it. Those could stop at 0.05 eV/Å, so either may be a shelf and no true minimum.", "top_above_the_reactants_eV": {"rev-vdW-DF2": 0.24, "r²SCAN+rVV10": 0.24, "optB88-vdW": 0.29, "RPBE": 0.27, "range": "0.05 eV, 19% of their mean size (0.05 eV without RPBE)"}, "top_above_the_free_molecule_eV": {"rev-vdW-DF2": -6.34, "r²SCAN+rVV10": -7.1, "optB88-vdW": -5.93, "RPBE": -4.03, "range": "3.07 eV, 52% of their mean size (1.17 eV without RPBE)", "signs": "agree"}, "reaction_energy_eV": {"rev-vdW-DF2": -0.42, "r²SCAN+rVV10": -0.47, "optB88-vdW": -0.38, "RPBE": -0.37, "range": "0.10 eV, 24% of their mean size (0.09 eV without RPBE)", "signs": "agree"}, "rates": {"about": "By transition-state theory, at kT/h over the highest in free energy of the top and the two sides, with no tunnelling, diffusion or count of equivalent paths. Where two fragments meet, a constant is per site, and is to be multiplied by both coverages. The adsorbate's atoms vibrate harmonically on a rigid slab, with imaginary modes and those under 50 cm⁻¹ raised to that, which understates the entropy of what is loosely bound.", "°C": [200, 300, 400], "forward": {"rev-vdW-DF2_zero_point_change_to_the_top_eV": -0.1, "rev-vdW-DF2_prefactor_over_the_top_at_300_°C_per_s": "6.6e+12", "log10_rate_constant_per_s": {"rev-vdW-DF2": [11.2, 11.5, 11.8], "r²SCAN+rVV10": [11.3, 11.6, 11.8], "optB88-vdW": [10.7, 11.1, 11.4], "RPBE": [10.9, 11.3, 11.6], "range": [0.6, 0.5, 0.4], "range_without_RPBE": [0.6, 0.5, 0.4]}}, "backward": {"rev-vdW-DF2_zero_point_change_to_the_top_eV": 0.01, "rev-vdW-DF2_prefactor_over_the_top_at_300_°C_per_s": "6.3e+12", "log10_rate_constant_per_s": {"rev-vdW-DF2": [5.7, 6.9, 7.8], "r²SCAN+rVV10": [5.1, 6.5, 7.4], "optB88-vdW": [5.6, 6.8, 7.8], "RPBE": [5.8, 7.1, 7.9], "range": [0.7, 0.6, 0.5], "range_without_RPBE": [0.6, 0.4, 0.4]}}, "from_the_gas": {"about": "Of an ideal gas that is trapped at every collision, and then either leaves or takes this step, on 15 sites a nm².", "collisions_per_site_and_s_at_10_Pa": [8500.0, 7700.0, 7100.0], "log10_chance_per_collision": {"rev-vdW-DF2": [0.0, 0.0, 0.0], "r²SCAN+rVV10": [0.0, 0.0, 0.0], "optB88-vdW": [0.0, 0.0, 0.0], "RPBE": [0.0, 0.0, 0.0], "range": [0.0, 0.0, 0.0], "range_without_RPBE": [0.0, 0.0, 0.0]}}}, "in_rev-vdW-DF2": {"apart": {"CH2CCHCHCHCCH*": "C to 2 Rh (×4); C to 1 Rh (×3); H to 1 Rh", "CHCCHCHCHCCH*": "C to 2 Rh (×4); C to 1 Rh (×3)", "H*": "H to 2 Rh"}, "along_the_path": {"before": {"eV_against_the_top_on_the_structures_mesh": -0.24, "parting_C11–H13_Å": 1.14, "bonded": "C to 2 Rh (×4); C to 1 Rh (×3); H to 1 Rh"}, "top": {"eV_against_the_top_on_the_structures_mesh": 0.0, "parting_C11–H13_Å": 1.56, "bonded": "C to 2 Rh (×4); C to 1 Rh (×3); H to 1 Rh"}, "after": {"eV_against_the_top_on_the_structures_mesh": -0.66, "parting_C11–H13_Å": 2.9, "bonded": "C to 2 Rh (×4); C to 1 Rh (×3); H to 2 Rh"}}, "at_the_top": {"bonds_to_the_slab_Å": {"C1–Rh(s)": [2.07, 2.08], "C3–Rh(s)": [2.03, 2.08], "C4–Rh(s)": [2.16], "C6–Rh(s)": [2.29], "C8–Rh(s)": [2.16], "C10–Rh(s)": [2.02, 2.09], "C11–Rh(s)": [2.09, 2.14], "H13–Rh(s)": [1.61]}, "own_bonds_Å": {"C1–C3": 1.43, "C3–C4": 1.43, "C4–C6": 1.47, "C6–C8": 1.47, "C8–C10": 1.43, "C10–C11": 1.45}, "bader_charge_e": -0.7, "bader_charges_e": {"C1": -0.21, "C3": -0.2, "C4": -0.06, "C6": -0.07, "C8": -0.06, "C10": -0.19, "C11": -0.2}, "work_function_eV": {"clean": 5.37, "with_it": 4.56}, "d_band_centre_of_the_bonded_atoms_when_clean_eV": -1.69, "largest_move_of_a_slab_atom_Å": 0.16, "wavenumbers_cm-1": "803i 161 211 303 322 333 348 421 421 432 450 480 506 552 569 574 678 690 790 806 852 862 903 957 1024 1058 1079 1125 1204 1237 1326 1365 1394 1885 2942 2959 3008 3015 3032", "structure_Å": "C1 0.00 0.00 1.52; H2 0.55 0.00 2.48; C3 -1.42 -0.05 1.48; C4 -2.44 -0.86 2.08; H5 -2.15 -1.69 2.72; C6 -3.85 -0.48 2.10; H7 -4.48 -1.10 2.75; C8 -4.22 0.94 2.08; H9 -5.05 1.24 2.74; C10 -3.40 1.95 1.48; C11 -3.43 3.39 1.57; H12 -3.72 3.85 2.53; H13 -1.99 3.97 1.76; Rh(s) 0.68 -1.33 0.07; Rh(s) 0.68 1.33 0.09; Rh(s) -2.02 -1.41 0.03; Rh(s) -1.98 1.39 0.15; Rh(s) -4.67 -1.29 0.13; Rh(s) -4.79 1.36 0.04; Rh(s) -4.71 4.06 0.06; Rh(s) -1.99 4.08 0.15"}}, "notes": ["No barrier was sought between the gas and its adsorbed state."], "run_times": ["a search for a fragment's poses with the learned potential PET-MAD (93 atoms): 774 s on 16 vCPUs (AMD EPYC).", "a search for a step's saddles with the learned potential PET-MAD (93 atoms): 1,941 s on 16 vCPUs (Intel Xeon).", "rev-vdW-DF2 search for a saddle and its ends in our DFT code, with the learned potential PET-MAD choosing the steps (93 atoms): 915 s on 16 vCPUs (Intel Xeon).", "rev-vdW-DF2 relaxation of a slab in our DFT code (80 atoms): 67 s on 16 vCPUs (Intel Xeon).", "rev-vdW-DF2 single point on a slab in our DFT code, with a search for lower electronic states, 3 runs (80 to 93 atoms): 36 to 742 s each on 16 vCPUs (AMD EPYC, Intel Xeon).", "r²SCAN+rVV10 single point on a slab in our DFT code, with a search for lower electronic states, 2 runs (80 to 93 atoms): 157 to 282 s each on 16 vCPUs (AMD EPYC).", "optB88-vdW single point on a slab in our DFT code, with a search for lower electronic states, 2 runs (80 to 93 atoms): 129 to 166 s each on 16 vCPUs (Intel Xeon).", "RPBE single point on a slab in our DFT code, with a search for lower electronic states, 2 runs (80 to 93 atoms): 103 to 153 s each on 16 vCPUs (Intel Xeon).", "searches for saddles and their ends with a learned potential, and not DFT (93 atoms): 26 s on one shared H100.", "rev-vdW-DF2 force constants of an adsorbate by finite differences in our DFT code, 3 runs (93 atoms): 455 to 666 s each on 16 vCPUs (AMD EPYC)."]}